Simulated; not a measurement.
{"formula": "MgCd", "space_group": "Pmma", "property": "Bader charges", "method": {"name": "r²SCAN, with Bader's analysis of the density", "program": "our DFT code", "known_error": "In our tests on over 100 crystals, our DFT code's and VASP's mean charges of an element differed by 0.01 e in the median, and by about 0.3 e at most, in perchlorates, where our DFT code's match a calculation with all the electrons."}, "notes": ["A Bader charge is not an oxidation state: in a salt it's usually smaller, and in an alloy it also counts how the atoms share the space.", "Our own script averages the atoms' charges, and gives any maximum of the density on a bond between two like atoms of a non-metal or metalloid to those atoms.", "Electrons between the atoms, as in an electride, count as an atom's unless the density has a maximum there."], "caution": "The crystal's structure or ground state is in some doubt; see the notes after the results.", "structure": {"cell": {"a": 4.953, "b": 3.213, "c": 5.248}, "sites": [["Mg", "2e", 0.25, 0, 0.1828], ["Cd", "2f", 0.25, 0.5, 0.6796]], "relaxed_in": "r²SCAN", "starting_structure": "a measured one from the Crystallography Open Database"}, "values": {"mean_charges_e": {"Mg": 1.47, "Cd": -1.47}, "mean_basin_volumes_Å3": {"Mg": 7.6, "Cd": 34.2}}, "ground_state": {"method": "r²SCAN", "program": "our DFT code", "energy_above_hull_meV_per_atom": 0, "magnetic_order": "none"}, "notes_on_the_results": {"notes": ["The remaining notes are on the crystal's structure and ground state.", "Only estimates put some other structures of this formula higher, so one may still be lower. They rest on stored DFT results in our DFT code's r²SCAN."]}, "run_times": {"this_property": ["Our DFT code, r²SCAN single point with Bader charges (4 atoms, 2,520 k-points): 13 s on 4 vCPUs (AMD EPYC)."]}}